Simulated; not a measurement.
{"formula": "EuSbF8", "space_group": "P2_1/m", "property": "magnetic ordering temperature, exchange couplings and magnons", "method": {"name": "r²SCAN+U (U = 5.4 eV on Eu) linear response, with a classical Monte Carlo", "program": "The DFT code and UppASD 6.0.2", "known_error": "Our tests had too few crystals with such spins to give its error."}, "notes": ["These values belong to the calculated collinear order, which may well not be the real one, and another order would have others.", "The spins are turned slightly, with all the electrons free to relax, and the energy is mapped on E = −Σ J e·e over pairs of unit vectors, so a positive J favours parallel spins.", "The response is on a k-mesh of 80 points, with 212 empty bands and a smearing of 0.05 eV.", "The Curie–Weiss temperature is much rougher than an ordering temperature, and can have the wrong sign where couplings compete.", "With the same couplings, quantum spins S would have mean-field and Curie–Weiss temperatures (S + 1)/S times as large as these classical ones.", "The model leaves out the spins' dipolar energy, which matters where they order at a few kelvin.", "With a U the couplings and magnons may still be too strong. Classical spins order too low, which can hide that in the temperature.", "The values leave out spin–orbit coupling.", "The remaining notes are on the crystal's structure and ground state.", "r²SCAN puts Eu's filled 4f levels too high, which narrows the gap of a compound of divalent Eu or closes it, and its volume can be 5% too small. It also binds trivalent Eu too weakly, by about 0.6 eV for each Eu atom beyond its usual error, in our test against measurement.", "Beside the open 4f shell of trivalent Ce, Eu or Yb, the gap in r²SCAN usually opens at the 4f levels, and was 4 to 8 times too narrow in our tests on five oxides.", "r²SCAN can choose the wrong magnetic order, or give one to a crystal that really has none."], "caution": "Some of these results are doubtful; see the notes after them.", "values": {"curie_temperature_K": null}, "structure": {"cell": {"a": 6.305, "b": 6.607, "c": 7.055, "beta": 105.84}, "sites": [["Eu", "2e", 0.0842, 0.25, 0.4233], ["Sb", "2e", 0.6961, 0.25, 0.8097], ["F", "2e", 0.4578, 0.25, 0.916], ["F", "2e", 0.5013, 0.25, 0.5514], ["F", "2e", 0.8861, 0.25, 0.0724], ["F", "2e", 0.9605, 0.25, 0.7276], ["F", "4f", 0.196, 0.5257, 0.6038], ["F", "4f", 0.279, 0.0362, 0.2065]], "relaxed_in": "r²SCAN", "starting_structure": "a guess, made by putting other elements into another crystal's structure, and relaxing or resizing it with learned potentials"}, "ground_state": {"method": "r²SCAN", "program": "dft", "energy_above_hull_meV_per_atom": 0, "magnetic_order": "ferromagnetic", "kind_of_order_is_decided_in_this_method": false}, "notes_on_the_results": {"notes": ["None of the figures below is given as a value, since its Eu has the moment of the trivalent ion, whose real orbital moment cancels its spin, so that the real crystal may lack the model's spins on Eu.", "In this calculation it is an insulator. Its spins are Eu 6.00 μB, with what they induce around them.", "The chief couplings in meV, each with the first atom's number of such neighbours: Eu–Eu +0.02 (2 at 3.72 Å).", "All of one atom's couplings add up to: Eu +0.05 meV. The model fades them out between 7 and 14 Å, and each sum is of the faded ones, though the chief couplings are given whole.", "In the model this order is stable against every small turn, so no spiral, canting or other order lies lower.", "In a classical Monte Carlo (UppASD) it orders at 0.06 K, against 0.18 K in mean field. The Curie–Weiss temperature is +0.18 K for these classical spins.", "Magnons, by UppASD's linear spin-wave theory without anisotropy: their band is 0.03 meV wide, and the long waves' energy doesn't go as the square of their wavevector, so no stiffness is given for them.", "In our tests this response put near neighbours' couplings up to about 4 meV too far in favour of the order that it started from. With couplings as weak as these, that can decide whether the order is stable, and raise its temperature and its magnons' energies and speeds.", "The remaining notes are on the crystal's structure and ground state.", "Its Eu has a moment of about 6 μB, which marks it as trivalent, or nearly so. The real trivalent ion has no moment in its ground state, since its orbital moment, which is left out here, cancels its spin. r²SCAN also puts its one empty majority-spin 4f level at or just above the Fermi level, which closes any real gap or makes it far too narrow.", "The magnetic order is undecided, since the lowest states are too close to rank with confidence."]}, "run_times": {"this_property": ["r²SCAN+U single point (20 atoms, 60 k-points, spin-polarised, light settings): 9 s on 16 vCPUs (Intel Xeon).", "r²SCAN+U single point with exchange couplings (20 atoms, 80 k-points, spin-polarised): 5.8 min on 16 vCPUs (Intel Xeon).", "UppASD, classical Heisenberg Monte Carlo temperature scan with the model's ground state and spin waves (2 spins and 78 couplings per cell, supercells of some thousands of spins): 17 s on 16 vCPUs (Intel Xeon).", "Together these used 1.7 vCPU-hours."]}}